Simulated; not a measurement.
{"formula": "Cs2UO2F4", "space_group": "C2/m", "property": "refractive index and optical absorption", "method": {"name": "r²SCAN by independent particles, moved to HSE06's gap, without excitons, local fields, phonons or spin–orbit coupling", "program": "dft", "known_error": "In our tests on 54 crystals with direct gaps over 1.2 eV, it missed the refractive index measured below the gap by 3% on average, while Abbe numbers were about a quarter too high, and absorption near the edge was often only half the measured."}, "notes": ["The onsets share the error of HSE06's gap.", "Coordinates of k are in the reciprocal axes of the conventional cell.", "The remaining notes are on the crystal's structure and ground state.", "Where empty 5f levels set the gap, that in r²SCAN can be far narrower than a hybrid functional's, and we haven't tested it against measurement.", "With spin–orbit coupling a gap in r²SCAN is usually too narrow, so it needn't be nearer the real one than the gap without."], "caution": "Some of these results are doubtful; see the notes after them.", "values": {"refractive_index_at_long_wavelengths": 1.59, "electronic_permittivity": 2.54, "refractive_index_at_589_nm": 1.61, "refractive_index_at_589_nm_by_polarisation": {"at 34° from c": 1.55, "along b": 1.57, "at 35° from a": 1.69}, "birefringence_at_long_wavelengths": 0.14, "birefringence_at_589_nm": 0.145, "abbe_number": 64, "onset_of_direct_absorption_at_1_per_μm_eV": 6.15, "onset_above_band_gap_eV": 1.15, "onset_of_direct_absorption_at_10_per_μm_eV": 6.5, "direct_absorption_at_589_nm_per_μm": 0, "efficiency_of_an_ideal_solar_cell_0.5_μm_thick_by_direct_absorption_percent": 0.0}, "structure": {"cell": {"a": 11.098, "b": 6.678, "c": 4.981, "beta": 91.66}, "sites": [["Cs", "4i", 0.3361, 0, 0.6966], ["U", "2a", 0, 0, 0], ["O", "4i", 0.1317, 0, 0.2252], ["F", "8j", 0.0856, 0.2438, 0.7776]], "relaxed_in": "r²SCAN", "starting_structure": "a calculated one, made by putting other elements into a structure from the Materials Project or the Crystallography Open Database and relaxing it with the learned potential PET-OMat"}, "ground_state": {"method": "r²SCAN", "program": "dft", "energy_above_hull_meV_per_atom": 0, "magnetic_order": "none"}, "notes_on_the_results": {"notes": ["Every transition is moved up by 2.11 eV, which makes the least direct gap 5.04 eV, as in HSE06. The band gap in HSE06 is 5.00 eV, and without phonons nothing is absorbed between the two.", "The transition across r²SCAN's least direct gap, at a point near k = (0.86, 0, 0.18), is forbidden or nearly so: its Kane energy 2|p|²/m is under 0.01 eV. No transition at that point up to 3.0 eV higher has a mean Kane energy of 1 eV.", "Direct absorption that is under 1 per μm, but can still matter in a thick piece, begins at the least direct gap of 5.04 eV.", "Some polarisation reaches 1 per μm at 6.12 eV, and at 6.63 eV all of them do, a spread of 0.51 eV. The first polarisation lies at 15° from c and the last at 41° from a, 66° apart.", "Up to 12 eV, the mean ε₂, smoothed by 0.1 eV, has 7 peaks, of which the lowest in energy and the most prominent are 1.1 at 6.6 eV, 3.9 at 8.3 eV, 2.3 at 9.0 eV and 5.7 at 11.6 eV.", "With an empty 5f shell, the real absorption can begin far under HSE06's gap. UO₃'s begins about 1 eV under it (Wei et al., Chem. Sci. 16, 6744, 2025), and uranyl salts absorb from 2.5 eV (Skrodzki et al., Sci. Rep. 8, 11629, 2018), though our HSE06 gives UO₂F₂ a gap of 5.0 eV. If p, d or f levels of uranium form a band edge, spin–orbit coupling mixes them, which can brighten a weak or forbidden transition, though not one that parity forbids, and can shrink the spread between polarisations. r²SCAN misplaces the f levels of uranium, so the transitions from or to them are unreliable.", "Spin–orbit coupling, which is left out, narrows the least direct gap by 0.34 eV, and may move the onsets by as much.", "A uranyl group also absorbs light from about 2.5 eV (Skrodzki et al., 2018, Sci. Rep. 8, 11629), by an excitation within the group, which a band gap leaves out."]}, "run_times": {"this_property": ["HSE06 single point with band energies (9 atoms, 50 k-points, bands at 5 k-points): 52 s on 16 vCPUs (AMD EPYC).", "r²SCAN single point with independent-particle optics (9 atoms, 90 k-points, 84 bands, k·p interpolation between the k-points): 55 s on 4 vCPUs (Intel Xeon).", "r²SCAN single point with independent-particle optics (9 atoms, 90 k-points, 1 k-point for the optics, 30 empty bands): 23 s on 4 vCPUs (Intel Xeon).", "Together these used 19 vCPU-minutes."]}}